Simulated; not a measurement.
{"formula": "PdScF6", "space_group": "P-1", "property": "relaxed structure and formation energy", "method": {"name": "r²SCAN", "program": "dft", "known_error": "On oxides and halides in our tests, it missed measured formation enthalpies by 0.07 eV per atom and volumes by 1% on average. Its competing phases and elements may have used any of our builds. Put on one zero, their energies agreed within 0.13 meV per atom in nine of ten, but about one magnetic run in fifty ended in another state."}, "notes": ["A learned potential took the relaxation's first steps, and DFT finished it. No distortion of lower symmetry was looked for, except any that an order of spins or orbitals brings, so the crystal may be unstable against one.", "The hull is built from a list of measured and predicted phases of these elements, in the same method. Most of those were relaxed by a learned potential and then loosely by DFT, which in a few left the potential's cell as it was.", "In our tests the cohesive energies of 22 transition metals missed by 0.4 eV per atom on average, and a compound carries its elements' errors in proportion.", "A label such as F1 counts that element's sites, in the structure's order.", "The formation energy is relative to fcc Pd (ferromagnetic in r²SCAN, unlike the real metal; the moments lower that metal by about 10 meV per Pd atom), hcp Sc (ferromagnetic in r²SCAN, unlike the real metal; the moments lower that metal by about 40 meV per Sc atom) and F₂ molecules.", "Our list of phases has no other structure of this formula, so none was compared.", "Its gap is called direct or indirect in the zone of the magnetic cell, which is twice as large as the crystal's primitive cell and folds its bands.", "r²SCAN can choose the wrong magnetic order, or give one to a crystal that really has none."], "caution": "Some of these results are doubtful; see the notes after them.", "structure": {"cell": {"a": 5.105, "b": 5.103, "c": 5.514, "alpha": 62.95, "beta": 89.72, "gamma": 61.48}, "sites": [["Pd", "1a", 0, 0, 0], ["Sc", "1f", 0.5, 0, 0.5], ["F", "2i", 0.1141, 0.1318, 0.2458], ["F", "2i", 0.2401, 0.1431, 0.7519], ["F", "2i", 0.3994, 0.4807, 0.2605]], "relaxed_in": "r²SCAN", "before_relaxation": {"source": "a calculated one from the Alexandria database", "space_group": "P-1", "cell": {"a": 5.237, "b": 5.25, "c": 5.593, "alpha": 62.49, "beta": 89.77, "gamma": 61.5}, "sites": [["Pd", "1a", 0, 0, 0], ["Sc", "1f", 0.5, 0, 0.5], ["F", "2i", 0.1231, 0.1238, 0.2457], ["F", "2i", 0.2408, 0.1338, 0.7507], ["F", "2i", 0.3901, 0.4783, 0.2621]]}}, "values": {"formation_energy_eV_per_atom": -2.808, "energy_above_hull_meV_per_atom": 61, "cohesive_energy_eV_per_atom": 4.48, "band_gap_eV": 1.01, "gap_is_direct": true, "least_direct_gap_eV": 1.01, "density_g_per_cm3": 4.07, "volume_Å3_per_atom": 13.53, "magnetic_order": "antiferromagnetic", "kind_of_order_is_decided_in_this_method": true, "net_moment_μB_per_formula_unit": 0.0, "dimensions_of_bonding": 3, "is_polar": false, "nearest_neighbours_Å": {"Pd–F": 1.96, "Sc–F": 1.97}, "neighbours": {"Pd": "6 F (4 at 1.96 and 2 at 2.16 Å)", "Sc": "6 F (2 at 1.97 and 4 at 2.05 Å) [ScF₆ octahedron]", "F1": "1 Pd at 1.96 Å and 1 Sc at 2.05 Å (Pd–F–Sc 140°)", "F2": "1 Pd at 1.96 Å and 1 Sc at 2.05 Å (Pd–F–Sc 138°)", "F3": "1 Sc at 1.97 Å and 1 Pd at 2.16 Å (Sc–F–Pd 139°)"}, "shortest_distances_of_other_pairs_Å": {"Pd–Sc": 3.75}, "lowest_mixture_of_other_formulas": [{"formula": "PdF3", "space_group": "R-3", "share_of_atoms": 0.5, "formation_energy_eV_per_atom": -1.483, "structure_is_from": "our own calculations"}, {"formula": "ScF3", "space_group": "Pm-3m", "share_of_atoms": 0.5, "formation_energy_eV_per_atom": -4.256, "structure_is_from": "the Materials Project"}], "energy_above_that_mixture_meV_per_atom": 61}, "notes_on_the_results": {"notes": ["Through its 6 F, Pd shares corners with 6 Sc. Through its 6 F, Sc shares corners with 6 Pd.", "Without a U, the gap in r²SCAN of a compound with moments on an open d shell can be several times too narrow."]}, "run_times": {"relaxation_and_ground_state": ["The learned potential PET-MAD, first guess at the structure, which DFT may not use (8 atoms): 15 s on 4 vCPUs (AMD EPYC).", "r²SCAN single point (8 atoms, 100 k-points, spin-polarised): 13 s on 4 vCPUs (AMD EPYC).", "r²SCAN relaxation, 2 runs (8 atoms, spin-polarised): 14 s (180 k-points, 5 steps) and 18 s (100 k-points, 8 steps) on 16 vCPUs (AMD EPYC).", "r²SCAN single point, 12 runs (spin-polarised): from 6 s (16 atoms, 90 k-points, light settings) to 24 s (16 atoms, 196 k-points) on 16 vCPUs (AMD EPYC), summing to 1.9 min.", "r²SCAN single point, 3 runs (8 atoms, 180 k-points, light settings): from 9 s to 13 s (spin-polarised) on 4 vCPUs (AMD EPYC), summing to 34 s.", "r²SCAN relaxation (8 atoms, 392 k-points, spin-polarised, 2 steps): 16 s on 16 vCPUs (AMD EPYC).", "r²SCAN single point with band energies, 2 runs (16 atoms, 196 k-points, spin-polarised): 18 s (bands at 7 k-points) and 38 s (bands at 134 k-points) on 16 vCPUs (AMD EPYC).", "Together these used 62 vCPU-minutes."]}}